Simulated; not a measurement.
{"material": "HfO2 with Ti on 6.25% of the cation sites, as a (001) film at -3% biaxial strain", "series": ["Fluorite oxides with 2 Ti on cation sites, in a cell of 32 formula units, as a (001) film at -3% strain: the host changes", "HfO2 with 2 X on cation sites, in a cell of 32 formula units, as a (001) film at -3% strain: the element X changes", "HfO2 with 2 Ti on cation sites, in a cell of 32 formula units, as a (001) film: the strain changes"], "method": "Plane-wave PAW DFT in our DFT code, with static nuclei, in a neutral periodic cell of 32 formula units, Hf30Ti2O64. Structures were searched with the learned potential PET-MAD, which also proposed the steps, and relaxed on r²SCAN+rVV10's forces at the k-point (¼, ¼, ¼). Values in r²SCAN, PBEsol and LDA are each relaxed again in that functional, on its own lattice, and HSE06's are single points on the r²SCAN+rVV10 structures. Energies, gaps and charges are taken on four k-points that include Γ, after a search for lower electronic states, which also tries spin in the main method, and in the others if the gap is narrow. A gap is between the last filled and the first empty level there, a defect's included. The smooth cutoff is centred at 570 eV, or 510 eV in HSE06. The film is a bulk cell with no surfaces, whose plane is held at this strain from the same composition's stress-free polar phase (positive is tensile). It can stretch and shear out of that plane. The polar phase's long axis is a, its polar and spacer layers alternate along b, and its polar axis is c. Space groups are those of the pure oxides. The starting state was tested for a plateau by relaxing its atoms further, towards 0.001 eV/Å, and then its cell if they moved, and any fall of over 0.5 meV per formula unit was kept. The reversed states and any minimum on a route weren't tested so. The cations are in one fixed quasi-random arrangement. Coordinations are Hoppe's effective ones, with their weighted bond lengths. The dopants' and vacancies' sites aren't searched again in the reversed state, so it can differ in energy. Uniform reversal is a climbing elastic band on which the rows of anions along c are held in step, as is the ions' net shift along a and b. The atoms are otherwise free. A barrier is its top over the starting state. That top wasn't tested for a second unstable direction, so a lower way may lie beside it. The polarisation is half the charge that a reversal moves along c, by Berry phases. Those phases, and the images' and the reversed state's energies, are at (¼, ¼, ¼). The steepest slope is the field along c at which the band's own path would run downhill throughout. Nothing is relaxed in a field, so it only estimates the intrinsic coercive field. Real films switch by nuclei and moving walls, at lower fields. The free path holds no atoms, and its barrier depends on the cell's size. It was searched with PET-MAD, on which its way between the saddles rests. The other methods have only the saddle that is highest in the main one.", "known_errors": ["The checks against measurements give mean differences, for r²SCAN+rVV10 unless another method is named. Our marks were set beforehand. A value's is in brackets, and changes between compositions or stresses have to be within 50% of their size, with 80% going the right way.", "The polarisation by the tetragonal route, against spontaneous ones inferred from Y-doped HfO2 films: 12% off on 3 values (mark 20%). This met our marks.", "That polarisation, against √3 times the remanent one of (111) HfO2 films with Ce, Y or Zr: 2.1 times as large on 5 values (mark 20%); the changes are 46% off; 2 of 2 go the right way. This missed our marks. A remanent value counts only the part of a film that is polar and switches.", "The steepest slope of a uniform reversal's energy against its polarisation, on the route where it's least, against the coercive fields along c of (111) HfO2 films with Ce, Y or Zr: 7.7 times as large on 5 values (mark 50%). This missed our marks. Films switch by nuclei and moving walls.", "Barriers have no measured values. Other dopants weren't checked, nor the effects of vacancies or strain.", "VASP's r²SCAN+rVV10 differs by 4% on 22 barriers (of 74 meV per formula unit on average).", "In undoped crystals, on 24 barriers (of 106 meV per formula unit on average), the differences from the RPA are 5% for r²SCAN+rVV10, 7% for r²SCAN, 5% for PBEsol, 9% for LDA and 12% for HSE06.", "The free path is searched twice, the second time harder, and the lower sound one is kept. ", "Our DFT code warns that the Berry phases' mesh is coarse, but 2×2×4 k-points changed 15 polarisations by 0.3% at most.", "Another quasi-random arrangement of the dopants changed 48 uniform barriers by 11% on average, and 37 meV per formula unit at most."], "doubts": ["Some of these results are doubtful; see the notes after them."], "starting_state": {"r²SCAN+rVV10": {"a_b_c_A": [5.065, 4.849, 5.131], "angles_deg": [90.2, 90.0, 90.0], "volume_per_cation_site_A3": 31.5, "by_element": {"Ti": {"coordination": 6.4, "bond_A": 2.013, "bader_charge_e": 2.36}, "Hf": {"coordination": 6.8, "bond_A": 2.105, "bader_charge_e": 2.72}, "O": {"coordination": 3.4, "bond_A": 2.095, "bader_charge_e": -1.35}}, "mean_anion_shifts_from_fluorite_A": {"tetragonal_along_a": 0.338, "polar_along_c": 0.311, "antipolar_along_c": 0.314}, "mean_stress_in_the_plane_GPa": -16.1}, "gap_eV": {"r²SCAN+rVV10": 3.41, "HSE06": 4.71}}, "uniform_reversal": {"by the tetragonal structure": {"motion": "The threefold oxygens go back through their fluorite sites, and the same layers end polar.", "barrier_meV_per_formula_unit": {"r²SCAN+rVV10": 99.2, "r²SCAN": 98.1, "PBEsol": 90.1, "LDA": 86.7, "HSE06": 89.5}, "polarisation_uC_per_cm2": {"r²SCAN+rVV10": 65.2, "r²SCAN": 63.3, "PBEsol": 65.1, "LDA": 66.6}, "steepest_slope_as_a_field_there_and_back_MV_per_cm": {"r²SCAN+rVV10": [21.9, 22.1], "r²SCAN": [21.4, 21.5], "PBEsol": [21.2, 21.3], "LDA": [20.8, 20.7]}, "reversed_state's_energy_meV_per_formula_unit": {"r²SCAN+rVV10": 2.1, "r²SCAN": 2.1, "PBEsol": 2.0, "LDA": 2.1}, "r²SCAN+rVV10": {"tetragonal_minimum": "none, so the band may pass by other structures", "anions'_mean_travel_against_the_cations_A": 0.623, "effective_charge_of_an_anion_over_that_travel_e": -2.06, "images": {"charge_switched_uC_per_cm2": [0.0, 7.7, 15.2, 24.3, 37.9, 47.8, 66.2, 82.3, 92.5, 105.9, 115.2, 122.7, 130.4], "energy_meV_per_formula_unit": [0.0, 11.5, 40.7, 76.7, 96.6, 91.8, 85.6, 93.4, 99.3, 80.5, 43.4, 13.8, 2.1], "largest_force_left_eV_per_A": 0.03}}, "top": {"r²SCAN+rVV10": {"a_b_c_A": [5.065, 4.849, 5.125], "angles_deg": [89.8, 90.0, 90.0], "volume_per_cation_site_A3": 31.47, "by_element": {"Ti": {"coordination": 5.8, "bond_A": 1.987, "bader_charge_e": 2.36}, "Hf": {"coordination": 6.6, "bond_A": 2.106, "bader_charge_e": 2.73}, "O": {"coordination": 3.3, "bond_A": 2.097, "bader_charge_e": -1.35}}, "mean_anion_shifts_from_fluorite_A": {"tetragonal_along_a": 0.265, "polar_along_c": -0.118, "antipolar_along_c": -0.074}, "mean_stress_in_the_plane_GPa": -17.4}, "gap_eV": {"r²SCAN+rVV10": 3.41, "HSE06": 4.72}}}, "with the layers changing roles": {"motion": "The spacer layers turn polar as the polar ones turn into spacers. Halfway is the Pbcn structure, or the tetragonal one where the antipolar shift vanishes.", "barrier_meV_per_formula_unit": {"r²SCAN+rVV10": 95.9, "r²SCAN": 94.6, "PBEsol": 87.1, "LDA": 83.9, "HSE06": 85.8}, "polarisation_uC_per_cm2": {"r²SCAN+rVV10": 65.1, "r²SCAN": 63.2, "PBEsol": 65.0, "LDA": 66.6}, "steepest_slope_as_a_field_there_and_back_MV_per_cm": {"r²SCAN+rVV10": [21.9, 22.0], "r²SCAN": [21.4, 21.4], "PBEsol": [20.4, 20.4], "LDA": [20.9, 20.9]}, "reversed_state's_energy_meV_per_formula_unit": {"r²SCAN+rVV10": 0.0, "r²SCAN": 0.0, "PBEsol": 0.0, "LDA": 0.0}, "antipolar_shift_near_halfway_A": {"r²SCAN+rVV10": 0.01, "r²SCAN": 0.01, "PBEsol": 0.01, "LDA": 0.02}, "r²SCAN+rVV10": {"anions'_mean_travel_against_the_cations_A": 0.622, "effective_charge_of_an_anion_over_that_travel_e": -2.06, "images": {"charge_switched_uC_per_cm2": [0.0, 9.6, 17.8, 26.4, 38.1, 50.9, 73.5, 92.4, 98.9, 106.1, 113.3, 120.9, 130.3], "energy_meV_per_formula_unit": [0.0, 17.5, 52.0, 82.1, 95.9, 88.9, 85.5, 95.9, 92.1, 76.3, 48.7, 17.0, 0.0], "largest_force_left_eV_per_A": 0.02}}, "top": {"r²SCAN+rVV10": {"a_b_c_A": [5.065, 4.849, 5.126], "angles_deg": [90.3, 90.0, 90.0], "volume_per_cation_site_A3": 31.47, "by_element": {"Ti": {"coordination": 5.8, "bond_A": 1.981, "bader_charge_e": 2.36}, "Hf": {"coordination": 6.6, "bond_A": 2.106, "bader_charge_e": 2.73}, "O": {"coordination": 3.3, "bond_A": 2.096, "bader_charge_e": -1.35}}, "mean_anion_shifts_from_fluorite_A": {"tetragonal_along_a": 0.266, "polar_along_c": 0.117, "antipolar_along_c": 0.078}, "mean_stress_in_the_plane_GPa": -17.4}, "gap_eV": {"r²SCAN+rVV10": 3.45, "HSE06": 4.76}}}, "across the cation planes": {"motion": "The threefold oxygens go on through a plane of cations, by the Pbcm structure. That moves charge the opposite way to the other two routes.", "barrier_meV_per_formula_unit": {"r²SCAN+rVV10": 108.6, "r²SCAN": 118.9, "PBEsol": 107.7, "LDA": 106.7, "HSE06": 122.6}, "polarisation_uC_per_cm2": {"r²SCAN+rVV10": 65.3, "r²SCAN": 66.5, "PBEsol": 65.5, "LDA": 66.3}, "steepest_slope_as_a_field_there_and_back_MV_per_cm": {"r²SCAN+rVV10": [18.2, 18.2], "r²SCAN": [18.6, 18.5], "PBEsol": [18.5, 18.4], "LDA": [20.3, 20.1]}, "reversed_state's_energy_meV_per_formula_unit": {"r²SCAN+rVV10": 0.1, "r²SCAN": 0.1, "PBEsol": 0.1, "LDA": 0.2}, "r²SCAN+rVV10": {"anions'_mean_travel_against_the_cations_A": 0.661, "effective_charge_of_an_anion_over_that_travel_e": -1.94, "images": {"charge_switched_uC_per_cm2": [0.0, 7.9, 16.8, 26.4, 36.6, 47.2, 56.7, 61.8, 70.4, 83.2, 93.9, 104.0, 113.6, 122.7, 130.7], "energy_meV_per_formula_unit": [0.0, 10.3, 37.7, 71.8, 98.9, 109.0, 102.0, 86.2, 93.8, 108.1, 98.5, 71.8, 37.9, 10.3, 0.1], "largest_force_left_eV_per_A": 0.07}}, "top": {"r²SCAN+rVV10": {"a_b_c_A": [5.065, 4.849, 5.127], "volume_per_cation_site_A3": 31.48, "by_element": {"Ti": {"coordination": 5.7, "bond_A": 1.977, "bader_charge_e": 2.34}, "Hf": {"coordination": 6.3, "bond_A": 2.101, "bader_charge_e": 2.71}, "O": {"coordination": 3.1, "bond_A": 2.082, "bader_charge_e": -1.34}}, "mean_anion_shifts_from_fluorite_A": {"tetragonal_along_a": 0.386, "polar_along_c": 0.554, "antipolar_along_c": 0.566}, "mean_stress_in_the_plane_GPa": -10.2}, "gap_eV": {"r²SCAN+rVV10": 3.5, "HSE06": 4.8}}}}, "easiest_uniform_route": {"r²SCAN+rVV10": "with the layers changing roles", "r²SCAN": "with the layers changing roles", "PBEsol": "with the layers changing roles", "LDA": "with the layers changing roles", "HSE06": "with the layers changing roles"}, "lowest_free_path_found": {"search": "PET-MAD relaxed 14 paths, towards 3 reversed states. The one that was kept, by its r²SCAN+rVV10 top, began as the route across the cation planes, taken by single rows of oxygen. It has 4 high summits in PET-MAD, of which r²SCAN+rVV10 refined 2.", "barrier_meV_per_formula_unit": {"r²SCAN+rVV10": 27.7, "r²SCAN": 27.4, "PBEsol": 25.2, "LDA": 28.4, "HSE06": 29.3}, "PET-MAD": {"deepest_well_on_the_way_under_both_polar_states_meV_per_formula_unit": 62}, "r²SCAN+rVV10": {"barrier_eV_per_cell": 0.89, "barrier_over_the_lowest_uniform_one": 0.29, "rows_of_oxygen_at_the_top": {"under a fifth of the way": 0, "on their way": 4, "over four fifths of the way": 4}}, "top": {"r²SCAN+rVV10": {"a_b_c_A": [5.065, 4.849, 5.157], "angles_deg": [92.2, 90.0, 90.0], "volume_per_cation_site_A3": 31.64, "by_element": {"Ti": {"coordination": 6.3, "bond_A": 2.011, "bader_charge_e": 2.35}, "Hf": {"coordination": 6.6, "bond_A": 2.1, "bader_charge_e": 2.71}, "O": {"coordination": 3.3, "bond_A": 2.089, "bader_charge_e": -1.35}}, "mean_anion_shifts_from_fluorite_A": {"tetragonal_along_a": 0.317, "polar_along_c": 0.858, "antipolar_along_c": 0.853}, "mean_stress_in_the_plane_GPa": -14.8}, "gap_eV": {"r²SCAN+rVV10": 3.44, "HSE06": 4.75}}}, "changes": {"from": "HfO2 with Ti on 6.25% of the cation sites, as a (001) film at 0% biaxial strain", "the barrier to uniform reversal by the tetragonal structure, in meV per formula unit": {"r²SCAN+rVV10": 24.1, "LDA": 12.5, "HSE06": 24.2, "methods_agree_on_the_sign": "yes"}, "the barrier to uniform reversal with the layers changing roles, in meV per formula unit": "Not compared, as the two cases' bands pass by different structures halfway.", "the barrier to uniform reversal across the cation planes, in meV per formula unit": {"r²SCAN+rVV10": -46.6, "r²SCAN": -50.6, "PBEsol": -48.6, "LDA": -45.0, "HSE06": -61.0, "methods_agree_on_the_sign": "yes"}, "the barrier on the lowest free path found, in meV per formula unit": {"r²SCAN+rVV10": -8.3, "PBEsol": -7.2, "LDA": -6.0, "methods_agree_on_the_sign": "yes"}, "the polarisation that reverses by the tetragonal structure, in μC/cm²": {"r²SCAN+rVV10": 11.2, "r²SCAN": 11.9, "PBEsol": 10.5, "LDA": 9.0, "methods_agree_on_the_sign": "yes"}, "the polarisation that reverses across the cation planes, in μC/cm²": {"r²SCAN+rVV10": -3.5, "r²SCAN": -4.3, "PBEsol": -2.9, "LDA": -1.2, "methods_agree_on_the_sign": "yes"}}, "r²SCAN+rVV10_structure_at_the_top_with_the_layers_changing_roles": {"cell_A": [[10.131, 0.0, 0.0], [0.0, 9.697, 0.0], [0.005, -0.052, 10.251]], "fractional_positions": {"Ti": "0.0095 0.0037 0.0056; 0.2385 0.5043 0.2586", "Hf": "0.0078 0.0036 0.5132; 0.9923 0.2421 0.2571; 0.9949 0.2493 0.7641; 0.0065 0.5036 0.0123; 0.0088 0.5039 0.5112; 0.9937 0.7480 0.2610; 0.9952 0.7500 0.7644; 0.2399 0.0058 0.2608; 0.2453 0.0021 0.7630; 0.2538 0.2510 0.0164; 0.2575 0.2485 0.5109; 0.2450 0.5029 0.7631; 0.2544 0.7504 0.0149; 0.2573 0.7418 0.5075; 0.5033 0.0036 0.0149; 0.5048 0.0004 0.5137; 0.4971 0.2469 0.2658; 0.4938 0.2495 0.7639; 0.5040 0.5054 0.0133; 0.5065 0.4992 0.5145; 0.4938 0.7435 0.2628; 0.4939 0.7482 0.7625; 0.7448 0.9992 0.2643; 0.7445 0.0045 0.7627; 0.7538 0.2446 0.0112; 0.7585 0.2468 0.5135; 0.7450 0.5015 0.2625; 0.7464 0.5024 0.7656; 0.7531 0.7500 0.0148; 0.7566 0.7460 0.5138", "O": "0.1422 0.1356 0.1404; 0.1069 0.1379 0.3911; 0.1457 0.1359 0.6428; 0.1004 0.1307 0.8963; 0.0918 0.3902 0.1588; 0.1692 0.3966 0.4023; 0.0959 0.3877 0.6547; 0.1516 0.3838 0.9038; 0.1470 0.6319 0.1451; 0.1058 0.6365 0.3903; 0.1452 0.6361 0.6422; 0.1066 0.6345 0.8925; 0.0871 0.8895 0.1471; 0.1577 0.8883 0.4049; 0.0926 0.8908 0.6592; 0.1549 0.8904 0.9085; 0.3924 0.1247 0.1407; 0.3559 0.1083 0.3922; 0.3948 0.1175 0.6429; 0.3527 0.1207 0.8935; 0.3363 0.3732 0.1638; 0.4163 0.3499 0.4153; 0.3461 0.3665 0.6535; 0.4012 0.3683 0.9040; 0.3912 0.6202 0.1402; 0.3518 0.6027 0.3850; 0.3945 0.6175 0.6402; 0.3549 0.6200 0.8922; 0.3437 0.8691 0.1557; 0.4091 0.8524 0.4102; 0.3429 0.8636 0.6535; 0.4039 0.8671 0.9037; 0.6454 0.1312 0.1418; 0.6071 0.1305 0.3914; 0.6446 0.1340 0.6411; 0.6037 0.1329 0.8916; 0.5902 0.3866 0.1560; 0.6608 0.3853 0.4059; 0.5965 0.3870 0.6578; 0.6530 0.3858 0.9065; 0.6435 0.6313 0.1406; 0.6054 0.6304 0.3910; 0.6455 0.6334 0.6426; 0.6050 0.6338 0.8917; 0.5913 0.8850 0.1552; 0.6564 0.8847 0.4073; 0.5942 0.8873 0.6574; 0.6566 0.8880 0.9064; 0.8987 0.1022 0.1350; 0.8575 0.1163 0.3903; 0.8952 0.1169 0.6424; 0.8565 0.1208 0.8899; 0.8408 0.3537 0.1584; 0.9134 0.3610 0.4058; 0.8458 0.3639 0.6557; 0.9008 0.3708 0.9033; 0.8944 0.6096 0.1431; 0.8565 0.6155 0.3922; 0.8965 0.6167 0.6426; 0.8566 0.6256 0.8913; 0.8369 0.8512 0.1642; 0.9074 0.8645 0.4050; 0.8446 0.8639 0.6558; 0.9107 0.8741 0.9117"}}, "notes_on_the_results": {"doubts": ["In PET-MAD the free path passes through a structure 62 meV per formula unit below both polar states. The barrier that is given counts from the start, and the climb out of that structure is larger."]}, "run_times": ["tighter r²SCAN+rVV10 relaxations of the phases in our DFT code, 7 runs (96 atoms): 140 to 302 s each on 8 vCPUs (Intel Xeon).", "one route's r²SCAN+rVV10 relaxations and elastic bands in our DFT code, with starts and steps from PET-MAD, 3 runs (96 atoms): 722 to 5,290 s each on 8 vCPUs (AMD EPYC, Intel Xeon).", "a search for paths with PET-MAD, and its r²SCAN+rVV10 saddles in our DFT code, 2 runs (96 atoms): 645 to 2,295 s each on 16 vCPUs (Intel Xeon).", "r²SCAN+rVV10 single points in our DFT code, with a search for lower electronic states and Bader charges (96 atoms): 3,435 s on 8 vCPUs (Intel Xeon).", "the phases, bands and saddle relaxed again in r²SCAN, in our DFT code, with steps from PET-MAD (96 atoms): 3,365 s on 8 vCPUs (Intel Xeon).", "tighter r²SCAN relaxations of the phases in our DFT code (96 atoms): 584 s on 8 vCPUs (Intel Xeon).", "r²SCAN single points in our DFT code, with a search for lower electronic states (96 atoms): 1,915 s on 8 vCPUs (Intel Xeon).", "the phases, bands and saddle relaxed again in PBEsol, in our DFT code, with steps from PET-MAD (96 atoms): 2,475 s on 8 vCPUs (Intel Xeon).", "tighter PBEsol relaxations of the phases in our DFT code (96 atoms): 509 s on 8 vCPUs (Intel Xeon).", "PBEsol single points in our DFT code, with a search for lower electronic states (96 atoms): 372 s on 8 vCPUs (Intel Xeon).", "the phases, bands and saddle relaxed again in LDA, in our DFT code, with steps from PET-MAD (96 atoms): 2,054 s on 8 vCPUs (Intel Xeon).", "tighter LDA relaxations of the phases in our DFT code (96 atoms): 326 s on 8 vCPUs (AMD EPYC).", "LDA single points in our DFT code, with a search for lower electronic states (96 atoms): 222 s on 8 vCPUs (AMD EPYC).", "HSE06 single points in our DFT code, with a search for lower electronic states (96 atoms): 83 s on one H100.", "r²SCAN+rVV10 single points in our DFT code, with a search for lower electronic states and Berry phases (96 atoms): 9,036 s on 8 vCPUs (Intel Xeon).", "r²SCAN single points in our DFT code, with a search for lower electronic states and Berry phases (96 atoms): 3,804 s on 8 vCPUs (Intel Xeon).", "PBEsol single points in our DFT code, with a search for lower electronic states and Berry phases (96 atoms): 873 s on 8 vCPUs (Intel Xeon).", "LDA single points in our DFT code, with a search for lower electronic states and Berry phases (96 atoms): 524 s on 8 vCPUs (AMD EPYC)."]}